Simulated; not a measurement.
{"formula": "ZrO2", "space_group": "Fm-3m", "property": "elastic stiffness", "method": {"name": "r²SCAN, from the stresses under strains of about 1% with the atoms relaxed, at 0 K", "program": "dft", "known_error": "In our tests of r²SCAN on semiconductors and insulators without moments, the bulk modulus was typically 6% from the measured one (167 crystals), and the shear modulus 4%, mostly too high (57)."}, "notes": ["The constants are the independent ones, in Voigt's notation.", "The first three moduli are a polycrystal's, as Hill's means of Reuss's and Voigt's bounds, and they give the sound speeds and the Debye temperature. The hydrostatic bulk modulus is a single crystal's, in the limit of zero pressure. The minimum conductivity is Cahill's estimate of what vibrations alone would carry in the same solid fully disordered, at high temperature, and isn't the crystal's.", "An elastically stable crystal can still have unstable vibrations.", "The remaining notes are on the crystal's structure and ground state.", "A real form can lie above another if it is made at high pressure or temperature. DFT can also misrank two forms, as r²SCAN puts rutile above anatase, and hcp Co above bcc.", "The gap in r²SCAN is typically 20 to 30% too narrow, by our tests."], "caution": "Some of these results are doubtful; see the notes after them.", "values": {"bulk_modulus_GPa": 257, "shear_modulus_GPa": 116, "young_modulus_GPa": 302, "poisson_ratio": 0.3, "elastically_stable": true, "elastic_constants_GPa": {"C11": 565, "C12": 104, "C44": 70.4}, "density_g_per_cm3": 6.21, "hydrostatic_bulk_modulus_GPa": 257, "bulk_modulus_bounds_GPa": [257, 257], "shear_modulus_bounds_GPa": [97.4, 134], "universal_anisotropy_index": 1.9, "bulk_over_shear_modulus": 2.22, "young_moduli_along_x_y_z_GPa": [533, 533, 533], "linear_compressibilities_along_x_y_z_per_TPa": [1.3, 1.3, 1.3], "longitudinal_sound_speed_km_per_s": 8.14, "transverse_sound_speed_km_per_s": 4.32, "mean_sound_speed_km_per_s": 4.83, "debye_temperature_K": 647, "minimum_lattice_thermal_conductivity_W_per_m_K": 1.9}, "measured": ["Measured: C11 410 GPa (cubic, single crystal, Y2O3-stabilised, 4-20 wt% Y2O3).", "Measured: C11 410 GPa (cubic, single crystal).", "Measured: C12 110 GPa (cubic, single crystal).", "Measured: C12 110 GPa (cubic, single crystal, Y2O3-stabilised, 4-20 wt% Y2O3).", "Measured: C44 60 GPa (cubic, single crystal, Y2O3-stabilised, 4-20 wt% Y2O3).", "Measured: C44 60 GPa (cubic, single crystal).", "Measured: Poisson's ratio 0.31 (cubic, 298 K).", "Measured: Poisson's ratio 0.32 (cubic).", "Measured: Young's modulus 210 GPa (cubic).", "Measured: Young's modulus 200 GPa (cubic, ceramic, 293 K).", "Measured on ZrO2 (cubic, Fm-3m): bulk modulus 239 GPa (film, nanostructure, nanocrystalline, 5-10 nm grains, stabilizer-free, derived from indentation, nanoindentation).", "Measured: density 5.89 g/cm³ (cubic, single crystal).", "Measured: density 5.89 g/cm³ (cubic, single crystal, synthetic gem cubic zirconia).", "Measured on ZrO2 (phase not stated): longitudinal speed of sound 7020 m/s (ceramic, sample density 5.70 g/cm3).", "Measured on ZrO2 (phase not stated): longitudinal speed of sound 7020 m/s, or 7.02 km/s (ceramic, sample density 5.70 g/cm3).", "Measured on ZrO2 (monoclinic, P21/c): shear modulus 97 GPa (polycrystal, extrapolated to zero porosity).", "Measured on ZrO2 (monoclinic, P21/c): shear modulus 96 GPa (polycrystal, 298 K).", "Measured on ZrO2 (phase not stated): transverse speed of sound 3.66 km/s (ceramic, sample density 5.70 g/cm3).", "Measured on ZrO2 (phase not stated): transverse speed of sound 3660 m/s (ceramic, sample density 5.70 g/cm3)."], "structure": {"cell": {"a": 5.089}, "sites": [["Zr", "4a", 0, 0, 0], ["O", "8c", 0.25, 0.25, 0.25]], "relaxed_in": "r²SCAN", "starting_structure": "a measured one from the Crystallography Open Database"}, "ground_state": {"method": "r²SCAN", "program": "dft", "energy_above_hull_meV_per_atom": 56, "magnetic_order": "none"}, "notes_on_the_results": {"notes": ["The crystal is so anisotropic that its polycrystal's shear modulus, and what follows from that, is only a rough guide.", "The remaining notes are on the crystal's structure and ground state.", "The crystal lies 56 meV per atom above another structure of this formula, a measured one (COD 2300296) in space group P2_1/c."]}, "run_times": {"this_property": ["r²SCAN relaxation in a fixed cell for the elastic constants, 2 runs (3 atoms, 8×8×8 k-mesh, 3 steps): 4 to 5 s each on 4 vCPUs."]}}